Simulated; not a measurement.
{"formula": "Ba3PbSn2O9", "space_group": "P-3m1", "property": "relaxed structure and formation energy", "method": {"name": "r²SCAN", "program": "dft", "known_error": "On oxides and halides in our tests, it missed measured formation enthalpies by 0.07 eV per atom and volumes by 1% on average. Its competing phases and elements may have used any of our builds. Put on one zero, their energies agreed within 0.13 meV per atom in nine of ten, but about one magnetic run in fifty ended in another state."}, "notes": ["A learned potential took the relaxation's first steps, and DFT finished it. No distortion of lower symmetry was looked for, except any that an order of spins or orbitals brings, so the crystal may be unstable against one.", "The values with spin–orbit coupling rest on a further run, with no atom moved. All the others leave it out. In our tests on four compounds of Pb, formation energies lay 0.12 eV per atom below measured enthalpies on average without the coupling, and 0.03 below with it.", "The hull is built from a list of measured and predicted phases of these elements, in the same method. Most of those were relaxed by a learned potential and then loosely by DFT, which in a few left the potential's cell as it was.", "Without spin–orbit coupling, which lowers free atoms of Tl, Pb, Bi and Po, the cohesive energy is too high.", "A label such as Ba1 counts that element's sites, in the structure's order.", "The formation energy is relative to bcc Ba, fcc Pb, grey Sn and O₂ molecules.", "Our list of phases has no other structure of this formula, so none was compared.", "The gap of an oxide of Zn, Cd, In or tetravalent Sn in r²SCAN is often half the real one."], "caution": "Some of these results are doubtful; see the notes after them.", "structure": {"cell": {"a": 5.914, "c": 7.248}, "sites": [["Ba", "1a", 0, 0, 0], ["Ba", "2d", "1/3", "2/3", 0.3346], ["Pb", "1b", 0, 0, 0.5], ["Sn", "2d", "1/3", "2/3", 0.8391], ["O", "3e", 0.5, 0, 0], ["O", "6i", 0.1706, 0.8294, 0.6727]], "relaxed_in": "r²SCAN", "before_relaxation": {"source": "a calculated one from the Alexandria database", "space_group": "P-3m1", "cell": {"a": 6, "c": 7.356}, "sites": [["Ba", "1a", 0, 0, 0], ["Ba", "2d", "1/3", "2/3", 0.3347], ["Pb", "1b", 0, 0, 0.5], ["Sn", "2d", "1/3", "2/3", 0.8391], ["O", "3e", 0.5, 0, 0], ["O", "6i", 0.1707, 0.8293, 0.6728]]}}, "values": {"formation_energy_eV_per_atom": -2.271, "energy_above_hull_meV_per_atom": 9, "cohesive_energy_eV_per_atom": 5.01, "band_gap_eV": 0.41, "gap_is_direct": false, "least_direct_gap_eV": 0.65, "density_g_per_cm3": 7.57, "volume_Å3_per_atom": 14.63, "magnetic_order": "none", "formation_energy_with_spin_orbit_eV_per_atom": -2.251, "band_gap_with_spin_orbit_eV": 0.43, "least_direct_gap_with_spin_orbit_eV": 0.68, "dimensions_of_bonding": 3, "is_polar": false, "nearest_neighbours_Å": {"Sn–O": 2.06, "Pb–O": 2.15, "Ba–O": 2.95}, "neighbours": {"Ba1": "12 O (6 at 2.95 and 6 at 2.96 Å) [BaO₁₂ cuboctahedron]", "Ba2": "12 O (9 at 2.96 and 3 at 2.97 Å) [BaO₁₂ cuboctahedron]", "Pb": "6 O at 2.15 Å [PbO₆ octahedron]", "Sn": "6 O (3 at 2.06 and 3 at 2.07 Å) [SnO₆ octahedron]", "O1": "2 Sn at 2.07 Å (180° apart) and 4 Ba (2 at 2.96 and 2 at 2.97 Å)", "O2": "1 Sn at 2.06 Å, 1 Pb at 2.15 Å (Sn–O–Pb 180°) and 4 Ba (1 at 2.95 and 3 at 2.96 Å)"}, "shortest_distances_of_other_pairs_Å": {"Ba–Sn": 3.59, "Ba–Pb": 3.62}, "lowest_mixture_of_other_formulas": [{"formula": "BaSnO3", "space_group": "Pm-3m", "share_of_atoms": 0.667, "formation_energy_eV_per_atom": -2.463, "structure_is_from": "the Materials Project"}, {"formula": "BaPbO3", "space_group": "Imma", "share_of_atoms": 0.333, "formation_energy_eV_per_atom": -1.915, "structure_is_from": "the Materials Project"}], "energy_above_that_mixture_meV_per_atom": 9}, "notes_on_the_results": {"notes": ["With a gap as narrow as this crystal's, r²SCAN can put the wrong valley lowest, as it does in Ge.", "Through its 12 O, Ba1 shares faces with 6 Ba, 2 Pb and 6 Sn, and corners with 12 Ba. Through its 12 O, Ba2 shares faces with 6 Ba, 3 Pb and 5 Sn, and corners with 12 Ba. Through its 6 O, Pb shares faces with 8 Ba, and corners with 6 Sn. Through its 6 O, Sn shares faces with 8 Ba, and corners with 3 Pb and 3 Sn (Sn–O–Sn 180°).", "No moments survive from a start with parallel spins.", "The band gap is indirect, from A to Γ. The least direct gap lies at Γ.", "Spin–orbit coupling changes the gap by at most a third, and on average narrows the direct gaps by under a third of the least one, so the bands are taken not to be inverted by it."]}, "run_times": {"relaxation_and_ground_state": ["The learned potential PET-MAD, first guess at the structure, which DFT may not use (15 atoms): 12 s on 4 vCPUs (AMD EPYC).", "r²SCAN single point, 3 runs (15 atoms): from 11 s (72 k-points) to 21 s (4×4×4 k-mesh, spin-polarised) on 4 vCPUs (Intel Xeon), summing to 50 s.", "r²SCAN relaxation (15 atoms, 100 k-points, 5 steps): 9 s on 16 vCPUs (Intel Xeon).", "r²SCAN single point with band energies (15 atoms, 135 k-points, bands at 75 k-points): 10 s on 16 vCPUs (Intel Xeon).", "r²SCAN single point with band energies (15 atoms, 135 k-points, bands at 6 k-points): 15 s on 4 vCPUs (Intel Xeon).", "r²SCAN+SOC single point with band energies, 2 runs (15 atoms, 72 k-points): 10 s (bands at 8 k-points) and 14 s (with a search for the band edges over many further k-points) on 16 vCPUs (Intel Xeon).", "Together these used 17 vCPU-minutes."]}}